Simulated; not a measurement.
{"formula": "BaTiRuO6", "space_group": "P312", "property": "relaxed structure and formation energy", "method": {"name": "r²SCAN", "program": "dft", "known_error": "On oxides and halides in our tests, it missed measured formation enthalpies by 0.07 eV per atom and volumes by 1% on average. Its competing phases and elements may have used any of our builds. Put on one zero, their energies agreed within 0.13 meV per atom in nine of ten, but about one magnetic run in fifty ended in another state."}, "notes": ["A learned potential took the relaxation's first steps, and DFT finished it. No distortion of lower symmetry was looked for, except any that an order of spins or orbitals brings, so the crystal may be unstable against one.", "The hull is built from a list of measured and predicted phases of these elements, in the same method. Most of those were relaxed by a learned potential and then loosely by DFT, which in a few left the potential's cell as it was.", "In our tests the cohesive energies of 22 transition metals missed by 0.4 eV per atom on average, and a compound carries its elements' errors in proportion.", "The formation energy is relative to bcc Ba, ω-Ti (lower in r²SCAN than its usual form), hcp Ru and O₂ molecules.", "Our list of phases has no other structure of this formula, so none was compared.", "Its gap is called direct or indirect in the zone of the magnetic cell, which is twice as large as the crystal's primitive cell and folds its bands.", "The calculation leaves out spin–orbit coupling, which is strong on Ru, and can change or remove the moments, and with them the order and any gap.", "r²SCAN can choose the wrong magnetic order, or give one to a crystal that really has none."], "caution": "Some of these results are doubtful; see the notes after them.", "structure": {"cell": {"a": 5.189, "c": 5.679}, "sites": [["Ba", "1a", 0, 0, 0], ["Ti", "1d", "1/3", "2/3", 0.5], ["Ru", "1f", "2/3", "1/3", 0.5], ["O", "6l", 0.4037, 0.0063, 0.6947]], "relaxed_in": "r²SCAN", "before_relaxation": {"source": "a calculated one from the Alexandria database", "space_group": "P312", "cell": {"a": 5.251, "c": 5.759}, "sites": [["Ba", "1a", 0, 0, 0], ["Ti", "1d", "1/3", "2/3", 0.5], ["Ru", "1f", "2/3", "1/3", 0.5], ["O", "6l", 0.399, 0.0046, 0.693]]}}, "values": {"formation_energy_eV_per_atom": -2.282, "energy_above_hull_meV_per_atom": 62, "cohesive_energy_eV_per_atom": 5.62, "band_gap_eV": 0.42, "gap_is_direct": false, "least_direct_gap_eV": 0.43, "density_g_per_cm3": 4.79, "volume_Å3_per_atom": 14.72, "magnetic_order": "antiferromagnetic", "kind_of_order_is_decided_in_this_method": false, "net_moment_μB_per_formula_unit": 0.0, "dimensions_of_bonding": 3, "is_polar": false, "nearest_neighbours_Å": {"Ru–O": 1.91, "Ti–O": 1.95, "Ba–O": 2.71}, "neighbours": {"Ba": "6 O at 2.71 Å [BaO₆ octahedron, angles 83 to 97°; 6 more O at 3.56 Å]", "Ti": "6 O at 1.95 Å [TiO₆ octahedron, angles 77 to 103°]", "Ru": "6 O at 1.91 Å [RuO₆ octahedron, angles 79 to 104°]", "O": "1 Ru at 1.91 Å, 1 Ti at 1.95 Å (Ru–O–Ti 102°) and 1 Ba at 2.71 Å"}, "shortest_distances_of_other_pairs_Å": {"Ti–Ru": 3.0}, "lowest_mixture_of_other_formulas": [{"formula": "BaRu2O6", "space_group": "P-31m", "share_of_atoms": 0.5, "formation_energy_eV_per_atom": -1.666, "structure_is_by_analogy": true}, {"formula": "Ba4Ti13O30", "space_group": "Cmce", "share_of_atoms": 0.29, "formation_energy_eV_per_atom": -3.389, "structure_is_from": "the Materials Project"}, {"formula": "BaTiO3", "space_group": "R3m", "share_of_atoms": 0.154, "formation_energy_eV_per_atom": -3.408, "structure_is_from": "the Materials Project"}, {"formula": "O2", "space_group": "C2/m", "share_of_atoms": 0.056, "formation_energy_eV_per_atom": -0.028, "structure_is_from": "the Materials Project"}], "energy_above_that_mixture_meV_per_atom": 62}, "notes_on_the_results": {"notes": ["In a separate calculation of its elastic constants at 0 K, a strain lowered the structure's energy, so it came out mechanically unstable. These values are for it undistorted.", "Through its 6 O, Ba shares corners with 6 Ti and 6 Ru. Through its 6 O, Ti shares edges with 3 Ru, and corners with 6 Ba. Through its 6 O, Ru shares edges with 3 Ti, and corners with 6 Ba.", "The magnetic order is undecided, since the lowest states are too close to rank with confidence.", "A distortion to a lower symmetry strains the crystal by up to 2.6% and shifts atoms by up to 0.06 Å, which is averaged out in the structure that is given. Before that averaging, Ru has 6 O (2 at 1.86, 2 at 1.93 and 2 at 1.94 Å).", "Without a U, the gap in r²SCAN of a compound with moments on an open d shell can be several times too narrow."]}, "run_times": {"relaxation_and_ground_state": ["The learned potential PET-MAD, first guess at the structure, which DFT may not use (9 atoms): 15 s on 4 vCPUs (AMD EPYC).", "r²SCAN single point, 13 runs: from 14 s (9 atoms, 150 k-points, light settings) to 29 s (9 atoms, 196 k-points, spin-polarised, light settings) on 4 vCPUs (AMD EPYC), summing to 4.5 min.", "r²SCAN single point, 9 runs (spin-polarised): from 15 s (18 atoms, 72 k-points, light settings) to 69 s (36 atoms, 48 k-points, light settings) on 16 vCPUs (AMD EPYC), summing to 4.0 min.", "r²SCAN relaxation, 3 runs (9 atoms, spin-polarised): from 17 s (7×7×7 k-mesh, 7 steps) to 46 s (300 k-points, 11 steps) on 16 vCPUs (AMD EPYC), summing to 83 s.", "r²SCAN single point with band energies, 2 runs (18 atoms, 147 k-points, spin-polarised): 40 s (bands at 25 k-points) and 60 s (bands at 152 k-points) on 16 vCPUs (AMD EPYC).", "Together these used 2.2 vCPU-hours."]}}